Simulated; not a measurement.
{"material": "NbGa₃ on c-BN(110)", "family": "contacts to nitride semiconductors", "design": {"semiconductor": "c-BN", "face": "(110)", "contact": "NbGa3"}, "name": "NbGa₃ on c-BN(110)", "semiconductor": "c-BN", "semiconductor_face": "(110)", "contact": "NbGa3", "contact_structure": "relaxed from COD 8107412", "contact_space_group": "I4/mmm", "spin": "none, so any magnetic order is left out", "terminating_element": null, "segregated_element": null, "method": "Periodic cells of alternating semiconductor and contact, each with two interfaces and its own orientation of the contact, which takes the strain. The learned potential PET-MAD chose each cell's endings and arrangement. Our DFT code then relaxed all but the semiconductor's middle in r²SCAN (PAW, 480 eV). A barrier joins r²SCAN's Fermi level to the bulk's HSE06 band edges through the electrostatic potential in that middle, with spin–orbit coupling in the valence edge. It and the interface energy are means of the cell's two interfaces. The interface energy is against the bulk semiconductor and the strained contact, whose strain energy is the learned potential's, at the chemical potentials given, which are in the middle of any range that is left free, and against the pure element for any added atoms. That with no reservoir has each cell at the potentials that favour it least, of those that the two crystals allow. A relaxation has settled once its forces are under 0.12 eV/Å and the next step promises under 0.03 eV, or once they are under 0.35 eV/Å and two steps have gained under 0.03 eV.", "check_against_measurements": {"summary": "This method failed its comparison with measurements on such contacts. Against published electron barriers of 13 contacts on GaN and AlN, it was 1.16 eV off (root mean square), though studies of n-type and p-type layers differ by more than that among themselves. Within one study, the difference between two contacts was 1.00 eV off, which is worse than the 0.42 eV of predicting none. AlGaN₂, BN, most compounds and interface energies are unchecked. That comparison came before the search was made to favour stoichiometric faces, and a rerun of most of its cases was still worse than predicting none. The calculated gaps of GaN and AlN are 3.15 and 5.61 eV, against a measured 3.43 (Liu et al., MRS Proceedings) and 6.02 (Physical Review B 82, 075208, 2010). So these values are this method's, and aren't known to be a real contact's.", "properties": {}}, "notes": ["every interface is clean and at 0 K; the search lets the outer 3 to 4 Å of each crystal mix, which for a reactive metal can take up most or all of the contact, as that may be only 11 Å thick", "the search is short and can miss the lowest arrangement, and the barriers have no image lowering or band bending", "the k-mesh is shifted to leave out the zone's centre, so states at a band's very edge aren't sampled; a negative barrier means that the Fermi level lies in the band, and its size is rough", "VASP supplied the band edges' small steps from the k-mesh to the true extrema, and the spin–orbit shift", "in choosing the cells, any more or less N than a stoichiometric face has was priced at whichever end of the semiconductor's range of chemical potentials favours it least"], "caution": "Some of these results are doubtful; see the notes after them.", "electron_barrier_eV": 2.73, "hole_barrier_eV": 3.05, "hse06_band_gap_eV": 5.78, "interface_energy_J_per_m2": 3.62, "interface_energy_with_no_reservoir_J_per_m2": 3.76, "values_are": "means over the cells", "cells_without_a_result": 0, "barrier_standard_error_eV": 0.14, "barrier_standard_error_is": "from the 0.27 eV by which such a contact's cells usually scatter", "chemical_potentials_against_the_elements_eV": {"B": -1.32, "N": -1.32, "Nb": -0.69, "Ga": -0.23}, "cells": [{"contact_face": "(112)", "contact_strains_percent": [1.1, -0.2], "area_angstrom2": 55.4, "formula": "B96Ga36N96Nb12", "electron_barrier_eV": 2.62, "hole_barrier_eV": 3.16, "interface_energy_J_per_m2": 3.72, "k_mesh": [6, 4, 1], "largest_force_eV_per_angstrom": 0.257, "relaxation_settled": true, "thickest_mixed_layer_angstrom": 0.0, "contact_atoms": 48, "contact_atoms_over_3.6_angstrom_from_the_semiconductors": 32, "structure_from_the_learned_potential": {"lattice_angstrom": [[5.11, 0.0, 0.0], [0.0, 10.84, 0.0], [-1.875, 2.624, 34.719]], "species": ["Ga", "Ga", "Ga", "Ga", "Ga", "Ga", "Nb", "Nb", "Ga", "Nb", "Ga", "Ga", "Ga", "Ga", "Nb", "Ga", "N", "N", "N", "N", "N", "B", "B", "N", "B", "B", "B", "B", "N", "N", "B", "B", "N", "N", "N", "B", "N", "B", "B", "B", "N", "N", "B", "N", "B", "N", "B", "B", "N", "N", "B", "B", "B", "B", "N", "N", "B", "B", "N", "N", "N", "N", "B", "B", "N", "B", "B", "N", "B", "N", "N", "N", "B", "B", "N", "B", "N", "N", "N", "N", "N", "N", "B", "B", "B", "B", "B", "B", "N", "N", "N", "N", "N", "N", "B", "B", "B", "B", "B", "B", "N", "N", "N", "N", "N", "N", "B", "B", "B", "B", "B", "B", "N", "N", "N", "N", "N", "N", "B", "B", "B", "B", "B", "B", "N", "N", "N", "N", "N", "N", "B", "B", "B", "B", "B", "B", "N", "N", "N", "N", "N", "N", "B", "B", "B", "B", "B", "B", "B", "B", "N", "N", "N", "B", "B", "N", "N", "N", "B", "B", "B", "N", "B", "N", "B", "N", "N", "B", "N", "B", "N", "B", "B", "B", "N", "N", "B", "N", "B", "B", "N", "B", "N", "N", "B", "B", "B", "N", "N", "B", "N", "N", "B", "B", "N", "N", "B", "B", "B", "B", "N", "N", "B", "B", "N", "N", "N", "N", "Ga", "Ga", "Nb", "Ga", "Ga", "Ga", "Nb", "Ga", "Nb", "Nb", "Ga", "Ga", "Ga", "Ga", "Ga", "Ga", "Ga", "Ga", "Ga", "Ga", "Ga", "Ga", "Nb", "Nb", "Ga", "Ga", "Ga", "Ga", "Ga", "Ga", "Nb", "Nb"], "cartesian_positions_angstrom": [[1.122, 9.639, -13.994], [3.732, 0.102, -13.996], [1.238, 4.223, -13.966], [3.721, 8.268, -13.976], [3.739, 2.907, -13.951], [3.727, 5.587, -13.925], [1.157, 6.902, -13.867], [1.179, 1.549, -13.802], [2.955, 1.475, -11.753], [2.55, 9.591, -11.766], [0.055, 8.29, -11.697], [0.016, 5.543, -11.643], [0.036, 3.028, -11.593], [5.109, -0.008, -11.529], [2.538, 4.298, -11.579], [2.686, 7.012, -11.491], [2.555, 6.217, -9.591], [2.545, 2.648, -9.572], [0.005, 6.225, -9.544], [2.55, 9.912, -9.538], [0.012, 2.598, -9.538], [1.269, 9.14, -9.526], [1.278, 5.419, -9.524], [-0.004, 9.982, -9.503], [3.837, 5.433, -9.494], [3.832, 9.162, -9.48], [3.829, 1.906, -9.369], [1.287, 1.95, -9.288], [3.833, 8.09, -8.362], [1.275, 8.094, -8.364], [5.113, 7.208, -8.344], [2.551, 7.221, -8.34], [3.836, 4.457, -8.304], [1.283, 4.469, -8.303], [3.831, 0.886, -8.286], [2.56, -0.005, -8.296], [1.281, 0.881, -8.28], [5.108, 0.002, -8.275], [0.009, 3.602, -8.274], [2.556, 3.606, -8.256], [2.555, 6.312, -7.055], [0.0, 6.313, -7.033], [3.832, 9.014, -7.022], [2.553, 9.92, -7.03], [1.274, 9.017, -7.028], [-0.005, 9.924, -7.032], [1.274, 5.415, -7.011], [3.838, 5.416, -7.008], [5.109, 2.696, -7.001], [2.556, 2.7, -6.998], [3.826, 1.803, -6.971], [1.285, 1.804, -6.954], [2.554, 7.228, -5.758], [5.112, 7.224, -5.75], [3.835, 8.12, -5.764], [1.274, 8.125, -5.765], [5.112, -0.012, -5.736], [2.557, -0.013, -5.735], [1.279, 4.523, -5.746], [3.829, 0.889, -5.748], [1.283, 0.891, -5.737], [3.831, 4.518, -5.748], [0.003, 3.625, -5.72], [2.554, 3.624, -5.727], [2.555, 6.327, -4.478], [3.833, 9.028, -4.472], [1.282, 9.029, -4.47], [5.114, 6.329, -4.473], [1.277, 5.424, -4.467], [5.111, 9.93, -4.469], [2.557, 9.932, -4.472], [0.002, 2.712, -4.465], [3.838, 5.425, -4.466], [3.837, 1.804, -4.467], [2.555, 2.71, -4.469], [1.277, 1.804, -4.458], [3.832, 4.517, -3.194], [3.832, 8.13, -3.194], [3.832, 0.903, -3.194], [1.278, 4.517, -3.194], [1.278, 8.13, -3.194], [1.278, 0.903, -3.194], [0.0, 7.227, -3.194], [0.0, 0.0, -3.194], [0.0, 3.613, -3.194], [2.555, 7.227, -3.194], [2.555, 0.0, -3.194], [2.555, 3.613, -3.194], [0.0, 6.323, -1.916], [0.0, 9.936, -1.916], [0.0, 2.71, -1.916], [2.555, 6.323, -1.916], [2.555, 9.936, -1.916], [2.555, 2.71, -1.916], [1.278, 9.033, -1.916], [1.278, 1.807, -1.916], [1.278, 5.42, -1.916], [3.832, 9.033, -1.916], [3.832, 1.807, -1.916], [3.832, 5.42, -1.916], [1.278, 8.13, -0.639], [1.278, 0.903, -0.639], [1.278, 4.517, -0.639], [3.832, 8.13, -0.639], [3.832, 0.903, -0.639], [3.832, 4.517, -0.639], [2.555, 0.0, -0.639], [2.555, 3.613, -0.639], [2.555, 7.227, -0.639], [5.11, 0.0, -0.639], [5.11, 3.613, -0.639], [5.11, 7.227, -0.639], [2.555, 9.936, 0.639], [2.555, 2.71, 0.639], [2.555, 6.323, 0.639], [0.0, 9.936, 0.639], [0.0, 2.71, 0.639], [0.0, 6.323, 0.639], [3.832, 1.807, 0.639], [3.832, 5.42, 0.639], [3.832, 9.033, 0.639], [1.278, 1.807, 0.639], [1.278, 5.42, 0.639], [1.278, 9.033, 0.639], [3.832, 0.903, 1.916], [3.832, 4.517, 1.916], [3.832, 8.13, 1.916], [1.278, 0.903, 1.916], [1.278, 4.517, 1.916], [1.278, 8.13, 1.916], [0.0, 3.613, 1.916], [0.0, 7.227, 1.916], [0.0, 0.0, 1.916], [2.555, 3.613, 1.916], [2.555, 7.227, 1.916], [2.555, 0.0, 1.916], [0.0, 2.71, 3.194], [0.0, 6.323, 3.194], [0.0, 9.936, 3.194], [2.555, 2.71, 3.194], [2.555, 6.323, 3.194], [2.555, 9.936, 3.194], [1.278, 5.42, 3.194], [1.278, 9.033, 3.194], [1.278, 1.807, 3.194], [3.832, 5.42, 3.194], [3.832, 9.033, 3.194], [3.832, 1.807, 3.194], [-0.007, 7.222, 4.457], [2.561, 7.229, 4.463], [3.836, 8.136, 4.465], [1.272, 8.125, 4.47], [1.275, 4.515, 4.469], [2.554, 0.007, 4.46], [-0.001, 0.012, 4.462], [1.277, 0.912, 4.475], [3.832, 4.517, 4.475], [3.829, 0.912, 4.471], [2.554, 3.613, 4.471], [-0.0, 3.613, 4.464], [3.835, 9.048, 5.721], [-0.001, 6.314, 5.736], [1.274, 9.05, 5.729], [2.555, 6.314, 5.744], [1.278, 5.412, 5.73], [-0.006, 9.951, 5.743], [2.558, 9.946, 5.745], [3.834, 5.41, 5.744], [2.549, 2.708, 5.763], [3.829, 1.81, 5.749], [0.002, 2.708, 5.757], [1.278, 1.809, 5.748], [-0.006, 7.225, 6.955], [2.559, 7.226, 6.969], [3.831, 8.124, 6.995], [1.275, 8.119, 7.012], [2.554, 0.002, 7.008], [1.278, 4.515, 7.017], [-0.003, 0.005, 7.014], [2.55, 3.606, 7.02], [3.831, 4.504, 7.039], [0.005, 3.606, 7.023], [1.28, 0.901, 7.036], [3.824, 0.908, 7.044], [3.83, 9.033, 8.26], [1.275, 5.424, 8.271], [1.275, 9.033, 8.285], [5.099, 6.303, 8.282], [2.558, 6.307, 8.291], [3.829, 5.411, 8.308], [-0.005, 9.893, 8.316], [2.552, 9.888, 8.309], [3.833, 1.821, 8.33], [1.272, 1.799, 8.349], [2.547, 2.692, 8.357], [0.003, 2.69, 8.354], [5.1, 7.371, 9.292], [2.556, 7.339, 9.353], [2.554, 3.752, 9.488], [2.56, 0.034, 9.5], [1.28, 4.576, 9.512], [3.837, 4.495, 9.556], [0.01, 3.728, 9.522], [-0.013, 0.021, 9.543], [1.268, 8.022, 9.553], [1.273, 0.82, 9.553], [3.837, 8.067, 9.586], [3.829, 0.852, 9.559], [3.699, 1.494, 11.509], [1.289, 5.336, 11.557], [3.859, 9.601, 11.654], [1.266, 8.352, 11.65], [1.267, 0.024, 11.65], [1.226, 2.782, 11.679], [3.848, 4.092, 11.786], [3.441, 6.811, 11.811], [0.121, 6.864, 13.869], [0.134, 1.396, 13.875], [2.673, 0.077, 13.944], [2.673, 8.241, 13.999], [2.673, 2.763, 13.978], [5.196, 9.549, 13.999], [2.674, 5.43, 14.027], [0.182, 4.126, 14.011], [4.123, 8.196, 16.232], [4.123, 2.778, 16.21], [4.126, 5.497, 16.231], [4.112, 0.072, 16.209], [1.519, 6.845, 16.208], [1.528, 1.42, 16.182], [1.592, 4.138, 16.305], [1.574, 9.551, 16.279], [0.417, 5.486, 18.534], [0.399, 0.063, 18.506], [0.402, 2.782, 18.516], [0.415, 8.2, 18.528], [3.043, 4.138, 18.558], [3.005, 9.55, 18.539], [2.935, 1.429, 18.448], [2.954, 6.845, 18.48]]}, "structure_relaxed_in_r2scan": {"lattice_angstrom": [[5.11, 0.0, 0.0], [0.0, 10.84, 0.0], [-1.961, 2.71, 34.747]], "species": ["Ga", "Ga", "Ga", "Ga", "Ga", "Ga", "Nb", "Nb", "Ga", "Nb", "Ga", "Ga", "Ga", "Ga", "Nb", "Ga", "N", "N", "N", "N", "N", "B", "B", "N", "B", "B", "B", "B", "N", "N", "B", "B", "N", "N", "N", "B", "N", "B", "B", "B", "N", "N", "B", "N", "B", "N", "B", "B", "N", "N", "B", "B", "B", "B", "N", "N", "B", "B", "N", "N", "N", "N", "B", "B", "N", "B", "B", "N", "B", "N", "N", "N", "B", "B", "N", "B", "N", "N", "N", "N", "N", "N", "B", "B", "B", "B", "B", "B", "N", "N", "N", "N", "N", "N", "B", "B", "B", "B", "B", "B", "N", "N", "N", "N", "N", "N", "B", "B", "B", "B", "B", "B", "N", "N", "N", "N", "N", "N", "B", "B", "B", "B", "B", "B", "N", "N", "N", "N", "N", "N", "B", "B", "B", "B", "B", "B", "N", "N", "N", "N", "N", "N", "B", "B", "B", "B", "B", "B", "B", "B", "N", "N", "N", "B", "B", "N", "N", "N", "B", "B", "B", "N", "B", "N", "B", "N", "N", "B", "N", "B", "N", "B", "B", "B", "N", "N", "B", "N", "B", "B", "N", "B", "N", "N", "B", "B", "B", "N", "N", "B", "N", "N", "B", "B", "N", "N", "B", "B", "B", "B", "N", "N", "B", "B", "N", "N", "N", "N", "Ga", "Ga", "Nb", "Ga", "Ga", "Ga", "Nb", "Ga", "Nb", "Nb", "Ga", "Ga", "Ga", "Ga", "Ga", "Ga", "Ga", "Ga", "Ga", "Ga", "Ga", "Ga", "Nb", "Nb", "Ga", "Ga", "Ga", "Ga", "Ga", "Ga", "Nb", "Nb"], "cartesian_positions_angstrom": [[1.129, 9.348, -13.97], [3.712, -0.18, -14.042], [1.181, 3.963, -13.97], [3.723, 7.985, -13.923], [3.713, 2.642, -14.037], [3.72, 5.318, -13.906], [1.161, 6.653, -13.884], [1.148, 1.233, -13.877], [3.056, 1.205, -11.902], [2.566, 9.359, -11.752], [0.019, 8.024, -11.601], [0.011, 5.231, -11.625], [0.077, 2.716, -11.692], [5.215, -0.215, -11.554], [2.544, 3.944, -11.703], [2.586, 6.728, -11.456], [2.558, 6.299, -9.508], [2.542, 2.671, -9.574], [0.008, 6.272, -9.553], [2.555, 9.914, -9.549], [0.003, 2.6, -9.544], [1.279, 9.13, -9.529], [1.294, 5.465, -9.554], [0.007, 9.974, -9.518], [3.825, 5.477, -9.549], [3.836, 9.152, -9.517], [3.816, 1.933, -9.364], [1.283, 1.96, -9.298], [3.842, 8.127, -8.339], [1.274, 8.125, -8.333], [5.114, 7.227, -8.355], [2.556, 7.244, -8.333], [3.833, 4.49, -8.323], [1.278, 4.493, -8.316], [3.819, 0.896, -8.298], [2.554, -0.003, -8.328], [1.286, 0.894, -8.284], [5.109, 0.007, -8.296], [0.001, 3.633, -8.304], [2.553, 3.637, -8.293], [2.557, 6.328, -7.025], [0.0, 6.321, -7.032], [3.833, 9.032, -7.039], [2.553, 9.934, -7.029], [1.276, 9.027, -7.036], [-0.0, 9.938, -7.015], [1.278, 5.431, -7.029], [3.833, 5.431, -7.031], [5.106, 2.712, -7.007], [2.556, 2.713, -7.005], [3.828, 1.814, -6.987], [1.278, 1.82, -6.978], [2.556, 7.226, -5.756], [5.109, 7.224, -5.76], [3.834, 8.13, -5.757], [1.276, 8.127, -5.752], [5.109, -0.008, -5.744], [2.555, -0.006, -5.75], [1.277, 4.523, -5.744], [3.832, 0.902, -5.735], [1.277, 0.903, -5.738], [3.831, 4.522, -5.747], [-0.001, 3.626, -5.738], [2.554, 3.626, -5.738], [2.555, 6.328, -4.47], [3.832, 9.03, -4.474], [1.278, 9.031, -4.474], [5.109, 6.327, -4.471], [1.277, 5.427, -4.468], [5.109, 9.935, -4.469], [2.556, 9.936, -4.474], [0.002, 2.712, -4.469], [3.832, 5.426, -4.469], [3.832, 1.812, -4.46], [2.553, 2.714, -4.467], [1.278, 1.808, -4.461], [3.832, 4.517, -3.194], [3.832, 8.13, -3.194], [3.832, 0.903, -3.194], [1.278, 4.517, -3.194], [1.278, 8.13, -3.194], [1.278, 0.903, -3.194], [0.0, 7.227, -3.194], [0.0, 0.0, -3.194], [0.0, 3.613, -3.194], [2.555, 7.227, -3.194], [2.555, 0.0, -3.194], [2.555, 3.613, -3.194], [0.0, 6.323, -1.916], [0.0, 9.936, -1.916], [0.0, 2.71, -1.916], [2.555, 6.323, -1.916], [2.555, 9.936, -1.916], [2.555, 2.71, -1.916], [1.278, 9.033, -1.916], [1.278, 1.807, -1.916], [1.278, 5.42, -1.916], [3.832, 9.033, -1.916], [3.832, 1.807, -1.916], [3.832, 5.42, -1.916], [1.278, 8.13, -0.639], [1.278, 0.903, -0.639], [1.278, 4.517, -0.639], [3.832, 8.13, -0.639], [3.832, 0.903, -0.639], [3.832, 4.517, -0.639], [2.555, 0.0, -0.639], [2.555, 3.613, -0.639], [2.555, 7.227, -0.639], [5.11, 0.0, -0.639], [5.11, 3.613, -0.639], [5.11, 7.227, -0.639], [2.555, 9.936, 0.639], [2.555, 2.71, 0.639], [2.555, 6.323, 0.639], [0.0, 9.936, 0.639], [0.0, 2.71, 0.639], [0.0, 6.323, 0.639], [3.832, 1.807, 0.639], [3.832, 5.42, 0.639], [3.832, 9.033, 0.639], [1.278, 1.807, 0.639], [1.278, 5.42, 0.639], [1.278, 9.033, 0.639], [3.832, 0.903, 1.916], [3.832, 4.517, 1.916], [3.832, 8.13, 1.916], [1.278, 0.903, 1.916], [1.278, 4.517, 1.916], [1.278, 8.13, 1.916], [0.0, 3.613, 1.916], [0.0, 7.227, 1.916], [0.0, 0.0, 1.916], [2.555, 3.613, 1.916], [2.555, 7.227, 1.916], [2.555, 0.0, 1.916], [0.0, 2.71, 3.194], [0.0, 6.323, 3.194], [0.0, 9.936, 3.194], [2.555, 2.71, 3.194], [2.555, 6.323, 3.194], [2.555, 9.936, 3.194], [1.278, 5.42, 3.194], [1.278, 9.033, 3.194], [1.278, 1.807, 3.194], [3.832, 5.42, 3.194], [3.832, 9.033, 3.194], [3.832, 1.807, 3.194], [0.001, 7.225, 4.463], [2.555, 7.228, 4.463], [3.834, 8.128, 4.464], [1.277, 8.13, 4.466], [1.275, 4.514, 4.468], [2.553, 0.001, 4.473], [0.0, 0.006, 4.47], [1.279, 0.905, 4.468], [3.833, 4.513, 4.472], [3.83, 0.902, 4.465], [2.554, 3.61, 4.474], [-0.001, 3.607, 4.477], [3.832, 9.041, 5.734], [-0.004, 6.318, 5.739], [1.276, 9.041, 5.737], [2.557, 6.318, 5.739], [1.277, 5.412, 5.742], [-0.001, 9.938, 5.744], [2.554, 9.937, 5.752], [3.831, 5.405, 5.753], [2.552, 2.702, 5.751], [3.83, 1.798, 5.753], [-0.001, 2.702, 5.756], [1.276, 1.798, 5.76], [-0.002, 7.24, 6.976], [2.557, 7.234, 6.986], [3.83, 8.133, 7.003], [1.28, 8.133, 7.01], [2.552, 0.012, 7.031], [1.277, 4.521, 7.015], [-0.001, 0.007, 7.027], [2.55, 3.608, 7.032], [3.831, 4.508, 7.036], [0.002, 3.608, 7.036], [1.273, 0.902, 7.037], [3.831, 0.905, 7.026], [3.833, 9.06, 8.29], [1.277, 5.429, 8.296], [1.275, 9.057, 8.304], [5.1, 6.317, 8.283], [2.567, 6.317, 8.297], [3.833, 5.419, 8.328], [-0.002, 9.916, 8.319], [2.553, 9.913, 8.325], [3.828, 1.825, 8.332], [1.272, 1.813, 8.357], [2.546, 2.711, 8.338], [-0.0, 2.707, 8.333], [5.104, 7.383, 9.298], [2.57, 7.356, 9.362], [2.549, 3.733, 9.518], [2.56, 0.062, 9.55], [1.268, 4.556, 9.518], [3.831, 4.494, 9.548], [-0.002, 3.71, 9.53], [-0.018, 0.048, 9.556], [1.273, 8.024, 9.543], [1.267, 0.857, 9.555], [3.845, 8.095, 9.573], [3.828, 0.882, 9.51], [3.799, 1.304, 11.46], [1.174, 5.206, 11.553], [3.842, 9.364, 11.706], [1.201, 8.132, 11.697], [1.267, -0.195, 11.63], [1.255, 2.599, 11.587], [3.821, 3.938, 11.749], [3.336, 6.627, 11.902], [0.131, 6.652, 13.88], [0.114, 1.233, 13.884], [2.668, -0.104, 13.915], [2.677, 8.061, 14.044], [2.66, 2.561, 13.914], [5.202, 9.382, 13.978], [2.671, 5.24, 14.034], [0.154, 3.927, 13.96], [4.075, 8.012, 16.251], [4.059, 2.588, 16.204], [4.07, 5.309, 16.225], [4.059, -0.123, 16.224], [1.471, 6.657, 16.231], [1.497, 1.232, 16.193], [1.515, 3.948, 16.262], [1.513, 9.359, 16.268], [0.354, 5.293, 18.517], [0.362, -0.116, 18.523], [0.352, 2.59, 18.503], [0.371, 8.014, 18.541], [2.958, 3.945, 18.515], [2.926, 9.364, 18.556], [2.91, 1.239, 18.476], [2.914, 6.65, 18.489]]}}, {"contact_face": "(001)", "contact_strains_percent": [1.1, -4.7], "area_angstrom2": 55.4, "formula": "B96Ga40N96Nb16", "electron_barrier_eV": 2.95, "hole_barrier_eV": 2.83, "interface_energy_J_per_m2": 3.5, "k_mesh": [4, 4, 1], "largest_force_eV_per_angstrom": 0.271, "relaxation_settled": true, "thickest_mixed_layer_angstrom": 0.0, "contact_atoms": 56, "contact_atoms_over_3.6_angstrom_from_the_semiconductors": 40, "structure_from_the_learned_potential": {"lattice_angstrom": [[0.0, 7.227, 0.0], [-7.665, 0.0, 0.0], [1.901, -0.027, 36.468]], "species": ["Ga", "Ga", "Ga", "Ga", "Ga", "Ga", "Ga", "Ga", "Nb", "Nb", "Nb", "Nb", "Ga", "Ga", "Ga", "Ga", "N", "N", "N", "N", "N", "N", "B", "B", "B", "B", "B", "B", "B", "N", "N", "N", "B", "N", "B", "B", "B", "B", "N", "N", "N", "N", "N", "B", "B", "N", "B", "N", "N", "B", "B", "B", "B", "B", "N", "N", "N", "N", "B", "B", "B", "B", "N", "N", "B", "N", "B", "B", "N", "B", "B", "N", "N", "N", "N", "B", "N", "N", "N", "N", "N", "N", "B", "B", "B", "B", "B", "B", "N", "N", "N", "N", "N", "N", "B", "B", "B", "B", "B", "B", "N", "N", "N", "N", "N", "N", "B", "B", "B", "B", "B", "B", "N", "N", "N", "N", "N", "N", "B", "B", "B", "B", "B", "B", "N", "N", "N", "N", "N", "N", "B", "B", "B", "B", "B", "B", "N", "N", "N", "N", "N", "N", "B", "B", "B", "B", "B", "B", "N", "B", "N", "B", "N", "N", "B", "B", "B", "B", "N", "N", "N", "N", "B", "B", "B", "N", "N", "B", "N", "N", "B", "B", "B", "B", "B", "N", "N", "N", "B", "B", "B", "N", "N", "N", "N", "N", "B", "B", "B", "B", "N", "N", "N", "N", "B", "B", "B", "B", "B", "B", "B", "N", "B", "N", "N", "N", "N", "N", "Ga", "Ga", "Ga", "Ga", "Nb", "Nb", "Nb", "Nb", "Ga", "Ga", "Ga", "Ga", "Ga", "Ga", "Ga", "Ga", "Ga", "Ga", "Ga", "Ga", "Nb", "Nb", "Nb", "Nb", "Ga", "Ga", "Ga", "Ga", "Ga", "Ga", "Ga", "Ga", "Ga", "Ga", "Ga", "Ga", "Nb", "Nb", "Nb", "Nb"], "cartesian_positions_angstrom": [[-2.546, 0.42, -13.852], [-2.546, 4.033, -13.852], [-0.645, 5.876, -13.817], [-4.448, 2.261, -13.82], [-0.645, 2.262, -13.817], [-4.448, 5.874, -13.82], [-6.379, 0.475, -13.812], [-6.379, 4.088, -13.812], [-2.544, 2.212, -11.705], [-2.545, 5.825, -11.706], [-6.379, 2.341, -11.626], [-6.378, 5.955, -11.626], [-0.636, 0.466, -11.382], [-0.636, 4.08, -11.383], [-4.448, 0.468, -11.399], [-4.448, 4.08, -11.4], [-7.645, 2.675, -9.528], [-5.139, 2.67, -9.533], [-5.137, 6.287, -9.53], [-7.643, 6.284, -9.529], [-2.558, 2.652, -9.515], [-2.561, 6.265, -9.518], [-3.829, 1.872, -9.506], [-1.287, 1.871, -9.5], [-3.83, 5.484, -9.508], [-1.288, 5.489, -9.503], [-6.392, 1.891, -9.358], [-6.388, 5.505, -9.358], [-2.557, 3.612, -8.308], [-1.279, 4.492, -8.311], [-1.275, 0.872, -8.311], [-3.842, 4.487, -8.315], [-2.555, -0.001, -8.309], [-3.838, 0.876, -8.315], [-7.666, 3.618, -8.282], [-7.665, 0.002, -8.286], [-5.116, 3.613, -8.288], [-5.11, 0.004, -8.286], [-6.388, 4.494, -8.268], [-6.388, 0.876, -8.27], [-2.559, 2.693, -7.024], [-2.556, 6.31, -7.022], [-5.103, 6.314, -7.013], [-3.831, 5.41, -7.007], [-1.278, 1.796, -7.007], [-0.008, 2.7, -7.008], [-1.28, 5.416, -7.007], [-5.108, 2.701, -7.011], [-7.67, 6.31, -7.009], [-3.838, 1.8, -7.011], [-6.39, 1.807, -6.972], [-6.384, 5.422, -6.973], [-2.56, 3.603, -5.741], [-2.559, -0.008, -5.738], [-1.279, 0.886, -5.745], [-3.833, 4.508, -5.744], [-3.835, 0.895, -5.749], [-1.278, 4.503, -5.747], [-5.107, -0.006, -5.734], [-0.0, 3.607, -5.735], [-7.665, -0.008, -5.731], [-5.107, 3.609, -5.732], [-6.391, 4.506, -5.733], [-6.388, 0.891, -5.727], [-3.829, 1.804, -4.464], [-0.002, 6.318, -4.466], [-1.28, 5.416, -4.462], [-1.28, 1.806, -4.466], [0.003, 2.704, -4.472], [-3.831, 5.414, -4.462], [-6.391, 5.414, -4.457], [-2.557, 6.316, -4.47], [-5.108, 2.705, -4.467], [-2.557, 2.707, -4.469], [-5.113, 6.315, -4.469], [-6.382, 1.803, -4.456], [-1.278, 4.517, -3.194], [-1.278, 0.903, -3.194], [-6.387, 4.517, -3.194], [-6.387, 0.903, -3.194], [-3.832, 4.517, -3.194], [-3.832, 0.903, -3.194], [0.0, 0.0, -3.194], [0.0, 3.613, -3.194], [-5.11, 0.0, -3.194], [-5.11, 3.613, -3.194], [-2.555, 0.0, -3.194], [-2.555, 3.613, -3.194], [0.0, 6.323, -1.916], [0.0, 2.71, -1.916], [-5.11, 6.323, -1.916], [-5.11, 2.71, -1.916], [-2.555, 6.323, -1.916], [-2.555, 2.71, -1.916], [-6.387, 1.807, -1.916], [-6.387, 5.42, -1.916], [-3.832, 1.807, -1.916], [-3.832, 5.42, -1.916], [-1.278, 1.807, -1.916], [-1.278, 5.42, -1.916], [-6.387, 0.903, -0.639], [-6.387, 4.517, -0.639], [-3.832, 0.903, -0.639], [-3.832, 4.517, -0.639], [-1.278, 0.903, -0.639], [-1.278, 4.517, -0.639], [-5.11, 3.613, -0.639], [-5.11, 7.227, -0.639], [-2.555, 3.613, -0.639], [-2.555, 7.227, -0.639], [0.0, 3.613, -0.639], [0.0, 7.227, -0.639], [-5.11, 2.71, 0.639], [-5.11, 6.323, 0.639], [-2.555, 2.71, 0.639], [-2.555, 6.323, 0.639], [-7.665, 2.71, 0.639], [-7.665, 6.323, 0.639], [-3.832, 5.42, 0.639], [-3.832, 1.807, 0.639], [-1.278, 5.42, 0.639], [-1.278, 1.807, 0.639], [-6.387, 5.42, 0.639], [-6.387, 1.807, 0.639], [-3.832, 4.517, 1.916], [-3.832, 0.903, 1.916], [-1.278, 4.517, 1.916], [-1.278, 0.903, 1.916], [-6.387, 4.517, 1.916], [-6.387, 0.903, 1.916], [-2.555, 0.0, 1.916], [-2.555, 3.613, 1.916], [0.0, 0.0, 1.916], [0.0, 3.613, 1.916], [-5.11, 0.0, 1.916], [-5.11, 3.613, 1.916], [-2.555, 6.323, 3.194], [-2.555, 2.71, 3.194], [0.0, 6.323, 3.194], [0.0, 2.71, 3.194], [-5.11, 6.323, 3.194], [-5.11, 2.71, 3.194], [-1.278, 1.807, 3.194], [-1.278, 5.42, 3.194], [-6.387, 1.807, 3.194], [-6.387, 5.42, 3.194], [-3.832, 1.807, 3.194], [-3.832, 5.42, 3.194], [-1.279, 0.905, 4.469], [-2.555, 0.002, 4.46], [-1.287, 4.509, 4.467], [-2.562, 3.602, 4.468], [-3.841, 0.899, 4.471], [-3.837, 4.514, 4.469], [-7.667, -0.0, 4.465], [0.0, 3.613, 4.463], [-5.115, 3.611, 4.466], [-5.113, -0.011, 4.465], [-6.385, 0.897, 4.474], [-6.39, 4.516, 4.468], [-2.555, 2.693, 5.741], [-2.559, 6.32, 5.736], [-1.274, 1.799, 5.74], [-3.834, 1.799, 5.742], [-1.28, 5.414, 5.736], [0.001, 6.313, 5.748], [-5.108, 2.703, 5.75], [-3.832, 5.413, 5.738], [-7.666, 2.701, 5.745], [-5.113, 6.305, 5.745], [-6.386, 1.802, 5.742], [-6.39, 5.405, 5.743], [-2.551, 3.605, 6.982], [-2.556, 0.004, 6.985], [-5.105, -0.013, 7.012], [-1.277, 0.893, 7.015], [-3.836, 0.893, 7.016], [-1.278, 4.506, 7.016], [-5.105, 3.613, 7.012], [-7.666, 3.61, 7.006], [-7.665, -0.002, 7.011], [-3.825, 4.504, 7.014], [-6.389, 4.501, 7.024], [-6.384, 0.889, 7.022], [-2.552, 6.307, 8.285], [-2.553, 2.678, 8.279], [-1.28, 5.423, 8.291], [-1.277, 1.8, 8.293], [-3.836, 1.807, 8.293], [-3.826, 5.423, 8.29], [-5.108, 6.285, 8.314], [-0.0, 6.288, 8.305], [-0.011, 2.682, 8.304], [-5.104, 2.69, 8.314], [-6.385, 1.81, 8.309], [-6.385, 5.404, 8.319], [-2.548, 0.095, 9.376], [-2.546, 3.698, 9.37], [-5.112, 0.063, 9.502], [-7.654, 3.669, 9.506], [-7.65, 0.062, 9.498], [-6.38, 0.844, 9.514], [-5.11, 3.683, 9.51], [-6.386, 4.446, 9.525], [-3.808, 0.87, 9.542], [-1.289, 0.871, 9.545], [-1.291, 4.481, 9.535], [-3.801, 4.483, 9.536], [-0.629, 2.241, 11.364], [-4.477, 5.856, 11.367], [-0.628, 5.856, 11.359], [-4.478, 2.244, 11.37], [-2.555, 0.502, 11.651], [-2.553, 4.115, 11.648], [-6.385, 0.375, 11.711], [-6.386, 3.988, 11.716], [-2.558, 2.253, 13.831], [-2.558, 5.865, 13.831], [-0.625, 0.428, 13.83], [-4.49, 4.042, 13.83], [-4.491, 0.428, 13.83], [-0.626, 4.042, 13.831], [-6.392, 5.812, 13.861], [-6.392, 2.198, 13.861], [-2.557, 0.401, 15.984], [-6.389, 0.396, 16.002], [-2.557, 4.014, 15.984], [-6.389, 4.01, 16.002], [-4.471, 5.819, 16.061], [-0.646, 5.819, 16.061], [-4.471, 2.205, 16.061], [-0.646, 2.206, 16.061], [-2.562, 5.821, 18.237], [-6.391, 5.82, 18.241], [-2.562, 2.208, 18.237], [-6.391, 2.207, 18.241], [-4.475, 0.4, 18.248], [-0.645, 0.399, 18.244], [-4.475, 4.013, 18.248], [-0.645, 4.012, 18.244], [-4.475, 5.821, 20.493], [-0.642, 5.817, 20.476], [-4.475, 2.208, 20.493], [-0.642, 2.203, 20.476], [-6.388, 4.013, 20.431], [-2.564, 4.013, 20.431], [-6.388, 0.399, 20.431], [-2.564, 0.399, 20.431]]}, "structure_relaxed_in_r2scan": {"lattice_angstrom": [[0.0, 7.227, 0.0], [-7.665, 0.0, 0.0], [1.915, -0.12, 36.536]], "species": ["Ga", "Ga", "Ga", "Ga", "Ga", "Ga", "Ga", "Ga", "Nb", "Nb", "Nb", "Nb", "Ga", "Ga", "Ga", "Ga", "N", "N", "N", "N", "N", "N", "B", "B", "B", "B", "B", "B", "B", "N", "N", "N", "B", "N", "B", "B", "B", "B", "N", "N", "N", "N", "N", "B", "B", "N", "B", "N", "N", "B", "B", "B", "B", "B", "N", "N", "N", "N", "B", "B", "B", "B", "N", "N", "B", "N", "B", "B", "N", "B", "B", "N", "N", "N", "N", "B", "N", "N", "N", "N", "N", "N", "B", "B", "B", "B", "B", "B", "N", "N", "N", "N", "N", "N", "B", "B", "B", "B", "B", "B", "N", "N", "N", "N", "N", "N", "B", "B", "B", "B", "B", "B", "N", "N", "N", "N", "N", "N", "B", "B", "B", "B", "B", "B", "N", "N", "N", "N", "N", "N", "B", "B", "B", "B", "B", "B", "N", "N", "N", "N", "N", "N", "B", "B", "B", "B", "B", "B", "N", "B", "N", "B", "N", "N", "B", "B", "B", "B", "N", "N", "N", "N", "B", "B", "B", "N", "N", "B", "N", "N", "B", "B", "B", "B", "B", "N", "N", "N", "B", "B", "B", "N", "N", "N", "N", "N", "B", "B", "B", "B", "N", "N", "N", "N", "B", "B", "B", "B", "B", "B", "B", "N", "B", "N", "N", "N", "N", "N", "Ga", "Ga", "Ga", "Ga", "Nb", "Nb", "Nb", "Nb", "Ga", "Ga", "Ga", "Ga", "Ga", "Ga", "Ga", "Ga", "Ga", "Ga", "Ga", "Ga", "Nb", "Nb", "Nb", "Nb", "Ga", "Ga", "Ga", "Ga", "Ga", "Ga", "Ga", "Ga", "Ga", "Ga", "Ga", "Ga", "Nb", "Nb", "Nb", "Nb"], "cartesian_positions_angstrom": [[-2.553, 0.612, -13.863], [-2.553, 4.226, -13.863], [-0.659, 6.066, -13.857], [-4.449, 2.452, -13.857], [-0.658, 2.452, -13.859], [-4.449, 6.065, -13.859], [-6.387, 0.694, -13.768], [-6.387, 4.307, -13.768], [-2.552, 2.452, -11.724], [-2.556, 6.065, -11.724], [-6.389, 2.625, -11.561], [-6.383, 6.238, -11.561], [-0.646, 0.723, -11.499], [-0.647, 4.342, -11.505], [-4.461, 0.728, -11.508], [-4.462, 4.337, -11.503], [-7.631, 2.687, -9.524], [-5.145, 2.687, -9.523], [-5.143, 6.298, -9.525], [-7.63, 6.301, -9.521], [-2.556, 2.691, -9.536], [-2.554, 6.304, -9.534], [-3.834, 1.914, -9.514], [-1.277, 1.916, -9.516], [-3.832, 5.529, -9.514], [-1.276, 5.526, -9.514], [-6.388, 1.882, -9.389], [-6.387, 5.495, -9.389], [-2.556, 3.644, -8.341], [-1.272, 4.51, -8.328], [-1.272, 0.903, -8.329], [-3.837, 4.514, -8.327], [-2.552, 0.032, -8.34], [-3.838, 0.897, -8.329], [-7.657, 3.624, -8.316], [-7.658, 0.016, -8.313], [-5.117, 3.628, -8.315], [-5.116, 0.009, -8.317], [-6.389, 4.496, -8.282], [-6.384, 0.881, -8.282], [-2.555, 2.72, -7.031], [-2.554, 6.332, -7.032], [-5.108, 6.323, -7.021], [-3.83, 5.429, -7.028], [-1.279, 1.816, -7.028], [-0.003, 2.712, -7.02], [-1.279, 5.426, -7.029], [-5.105, 2.712, -7.021], [-7.67, 6.327, -7.019], [-3.829, 1.814, -7.03], [-6.387, 1.816, -7.006], [-6.39, 5.428, -7.004], [-2.555, 3.615, -5.753], [-2.553, 0.0, -5.754], [-1.279, 0.905, -5.751], [-3.829, 4.518, -5.752], [-3.831, 0.9, -5.754], [-1.276, 4.513, -5.753], [-5.105, -0.005, -5.75], [-0.003, 3.607, -5.75], [-7.67, -0.001, -5.747], [-5.104, 3.614, -5.751], [-6.39, 4.515, -5.742], [-6.386, 0.902, -5.743], [-3.83, 1.806, -4.476], [-0.004, 6.322, -4.468], [-1.282, 5.418, -4.475], [-1.28, 1.807, -4.472], [-0.002, 2.711, -4.468], [-3.831, 5.421, -4.473], [-6.389, 5.42, -4.466], [-2.555, 6.325, -4.472], [-5.109, 2.71, -4.47], [-2.555, 2.713, -4.472], [-5.11, 6.324, -4.468], [-6.389, 1.806, -4.467], [-1.278, 4.517, -3.194], [-1.278, 0.903, -3.194], [-6.387, 4.517, -3.194], [-6.387, 0.903, -3.194], [-3.832, 4.517, -3.194], [-3.832, 0.903, -3.194], [0.0, 0.0, -3.194], [0.0, 3.613, -3.194], [-5.11, 0.0, -3.194], [-5.11, 3.613, -3.194], [-2.555, 0.0, -3.194], [-2.555, 3.613, -3.194], [0.0, 6.323, -1.916], [0.0, 2.71, -1.916], [-5.11, 6.323, -1.916], [-5.11, 2.71, -1.916], [-2.555, 6.323, -1.916], [-2.555, 2.71, -1.916], [-6.387, 1.807, -1.916], [-6.387, 5.42, -1.916], [-3.832, 1.807, -1.916], [-3.832, 5.42, -1.916], [-1.278, 1.807, -1.916], [-1.278, 5.42, -1.916], [-6.387, 0.903, -0.639], [-6.387, 4.517, -0.639], [-3.832, 0.903, -0.639], [-3.832, 4.517, -0.639], [-1.278, 0.903, -0.639], [-1.278, 4.517, -0.639], [-5.11, 3.613, -0.639], [-5.11, 7.227, -0.639], [-2.555, 3.613, -0.639], [-2.555, 7.227, -0.639], [0.0, 3.613, -0.639], [0.0, 7.227, -0.639], [-5.11, 2.71, 0.639], [-5.11, 6.323, 0.639], [-2.555, 2.71, 0.639], [-2.555, 6.323, 0.639], [-7.665, 2.71, 0.639], [-7.665, 6.323, 0.639], [-3.832, 5.42, 0.639], [-3.832, 1.807, 0.639], [-1.278, 5.42, 0.639], [-1.278, 1.807, 0.639], [-6.387, 5.42, 0.639], [-6.387, 1.807, 0.639], [-3.832, 4.517, 1.916], [-3.832, 0.903, 1.916], [-1.278, 4.517, 1.916], [-1.278, 0.903, 1.916], [-6.387, 4.517, 1.916], [-6.387, 0.903, 1.916], [-2.555, 0.0, 1.916], [-2.555, 3.613, 1.916], [0.0, 0.0, 1.916], [0.0, 3.613, 1.916], [-5.11, 0.0, 1.916], [-5.11, 3.613, 1.916], [-2.555, 6.323, 3.194], [-2.555, 2.71, 3.194], [0.0, 6.323, 3.194], [0.0, 2.71, 3.194], [-5.11, 6.323, 3.194], [-5.11, 2.71, 3.194], [-1.278, 1.807, 3.194], [-1.278, 5.42, 3.194], [-6.387, 1.807, 3.194], [-6.387, 5.42, 3.194], [-3.832, 1.807, 3.194], [-3.832, 5.42, 3.194], [-1.27, 0.899, 4.471], [-2.547, -0.007, 4.465], [-1.269, 4.51, 4.466], [-2.545, 3.607, 4.462], [-3.823, 0.9, 4.47], [-3.822, 4.509, 4.466], [-7.655, -0.005, 4.475], [0.009, 3.608, 4.473], [-5.102, 3.607, 4.476], [-5.101, -0.004, 4.474], [-6.378, 0.901, 4.476], [-6.379, 4.511, 4.473], [-2.551, 2.704, 5.739], [-2.551, 6.312, 5.742], [-1.268, 1.801, 5.747], [-3.834, 1.799, 5.748], [-1.269, 5.405, 5.746], [0.003, 6.314, 5.756], [-5.108, 2.701, 5.756], [-3.836, 5.408, 5.745], [-7.661, 2.707, 5.755], [-5.109, 6.317, 5.755], [-6.387, 1.804, 5.755], [-6.384, 5.413, 5.754], [-2.557, 3.606, 7.005], [-2.554, -0.006, 7.003], [-5.11, -0.0, 7.029], [-1.277, 0.895, 7.017], [-3.831, 0.894, 7.018], [-1.279, 4.505, 7.02], [-5.11, 3.607, 7.032], [-7.664, 3.612, 7.03], [-7.663, -0.003, 7.03], [-3.834, 4.506, 7.019], [-6.386, 4.512, 7.033], [-6.387, 0.9, 7.031], [-2.552, 6.285, 8.278], [-2.557, 2.669, 8.278], [-1.285, 5.413, 8.314], [-1.286, 1.804, 8.313], [-3.824, 1.799, 8.315], [-3.823, 5.418, 8.313], [-5.104, 6.306, 8.33], [-0.004, 6.299, 8.329], [-0.004, 2.689, 8.329], [-5.108, 2.68, 8.329], [-6.391, 1.813, 8.344], [-6.384, 5.43, 8.343], [-2.556, 0.06, 9.382], [-2.554, 3.671, 9.382], [-5.107, 0.086, 9.521], [-7.665, 3.697, 9.519], [-7.668, 0.085, 9.516], [-6.388, 0.859, 9.542], [-5.107, 3.694, 9.515], [-6.385, 4.472, 9.54], [-3.799, 0.863, 9.527], [-1.312, 0.862, 9.521], [-1.31, 4.473, 9.524], [-3.799, 4.474, 9.52], [-0.627, 2.481, 11.51], [-4.478, 6.093, 11.507], [-0.628, 6.086, 11.503], [-4.477, 2.472, 11.501], [-2.547, 0.764, 11.562], [-2.558, 4.377, 11.56], [-6.389, 0.582, 11.728], [-6.381, 4.195, 11.727], [-2.553, 2.417, 13.768], [-2.552, 6.03, 13.768], [-0.617, 0.562, 13.859], [-4.489, 4.174, 13.86], [-4.489, 0.561, 13.858], [-0.616, 4.175, 13.855], [-6.386, 5.948, 13.861], [-6.386, 2.335, 13.861], [-2.553, 0.542, 16.009], [-6.386, 0.539, 16.058], [-2.553, 4.155, 16.009], [-6.386, 4.152, 16.058], [-4.461, 5.96, 16.069], [-0.646, 5.96, 16.063], [-4.46, 2.347, 16.069], [-0.646, 2.347, 16.064], [-2.558, 5.947, 18.273], [-6.381, 5.948, 18.283], [-2.558, 2.334, 18.273], [-6.381, 2.335, 18.283], [-4.466, 0.528, 18.26], [-0.641, 0.529, 18.252], [-4.466, 4.141, 18.26], [-0.641, 4.142, 18.252], [-4.47, 5.942, 20.525], [-0.637, 5.939, 20.475], [-4.47, 2.329, 20.525], [-0.637, 2.325, 20.475], [-6.376, 4.134, 20.472], [-2.563, 4.134, 20.468], [-6.376, 0.52, 20.473], [-2.563, 0.521, 20.468]]}}, {"contact_face": "(101)", "contact_strains_percent": [3.5, -1.0], "area_angstrom2": 36.9, "formula": "B56Ga22N56Nb7", "electron_barrier_eV": 2.64, "hole_barrier_eV": 3.14, "interface_energy_J_per_m2": 3.71, "rough_electron_barriers_at_the_semiconductors_upper_and_lower_faces_from_the_field_in_its_middle_eV": [2.14, 3.14], "k_mesh": [6, 4, 1], "largest_force_eV_per_angstrom": 0.162, "relaxation_settled": true, "thickest_mixed_layer_angstrom": 0.0, "contact_atoms": 29, "contact_atoms_over_3.6_angstrom_from_the_semiconductors": 18, "structure_from_the_learned_potential": {"lattice_angstrom": [[-5.11, 0.0, 0.0], [-2.555, -7.227, 0.0], [1.802, 1.36, 31.393]], "species": ["Ga", "Ga", "Ga", "Ga", "Nb", "Ga", "Ga", "N", "B", "N", "N", "N", "B", "B", "B", "B", "N", "B", "B", "N", "N", "B", "N", "N", "B", "N", "N", "N", "B", "B", "B", "N", "N", "N", "N", "B", "B", "B", "B", "N", "N", "N", "N", "B", "B", "B", "B", "N", "N", "N", "N", "B", "B", "B", "B", "N", "N", "N", "N", "B", "B", "B", "B", "N", "N", "N", "N", "B", "B", "B", "B", "N", "N", "N", "N", "B", "B", "B", "B", "B", "N", "B", "N", "N", "B", "B", "N", "B", "B", "N", "N", "N", "N", "B", "B", "B", "B", "B", "N", "B", "N", "N", "N", "B", "N", "B", "B", "B", "N", "N", "N", "B", "B", "B", "N", "N", "B", "N", "N", "Ga", "Ga", "Nb", "Nb", "Ga", "Ga", "Ga", "Ga", "Ga", "Ga", "Nb", "Nb", "Ga", "Ga", "Ga", "Ga", "Ga", "Ga", "Nb", "Nb", "Ga", "Ga"], "cartesian_positions_angstrom": [[-5.009, -3.757, -10.762], [-3.961, -0.411, -10.716], [-2.577, -4.913, -10.274], [-1.399, -1.205, -10.1], [-5.159, -5.954, -9.105], [-2.6, -6.802, -8.466], [-1.449, -3.445, -8.473], [-5.149, -4.593, -7.064], [-3.826, -5.349, -7.029], [-2.578, -0.929, -7.028], [-5.12, -0.95, -7.004], [-2.54, -4.525, -6.981], [-1.308, -1.755, -6.971], [-6.411, -5.422, -6.95], [-3.83, -1.62, -6.802], [-5.127, -3.624, -5.786], [-3.844, -2.739, -5.805], [-5.111, -7.23, -5.758], [-2.554, -3.629, -5.749], [-3.835, -6.338, -5.77], [-1.286, -2.732, -5.753], [-2.573, -7.232, -5.714], [-6.401, -6.36, -5.733], [-5.114, -4.519, -4.495], [-3.837, -5.421, -4.47], [-2.559, -0.91, -4.47], [-5.119, -0.913, -4.458], [-2.565, -4.516, -4.465], [-6.395, -5.42, -4.456], [-1.283, -1.814, -4.454], [-3.839, -1.808, -4.444], [-6.387, -6.323, -3.194], [-3.832, -6.323, -3.194], [-3.832, -2.71, -3.194], [-1.278, -2.71, -3.194], [-5.11, -3.613, -3.194], [-2.555, -3.613, -3.194], [-2.555, 0.0, -3.194], [0.0, 0.0, -3.194], [-5.11, -4.517, -1.916], [-2.555, -4.517, -1.916], [-2.555, -0.903, -1.916], [-5.11, -0.903, -1.916], [-3.832, -1.807, -1.916], [-1.278, -1.807, -1.916], [-3.832, -5.42, -1.916], [-6.387, -5.42, -1.916], [-3.832, -2.71, -0.639], [-1.278, -2.71, -0.639], [-3.832, -6.323, -0.639], [-6.387, -6.323, -0.639], [-2.555, 0.0, -0.639], [0.0, 0.0, -0.639], [-2.555, -3.613, -0.639], [-5.11, -3.613, -0.639], [-2.555, -0.903, 0.639], [-5.11, -0.903, 0.639], [-2.555, -4.517, 0.639], [-5.11, -4.517, 0.639], [-3.832, -5.42, 0.639], [-6.387, -5.42, 0.639], [-1.278, -1.807, 0.639], [-3.832, -1.807, 0.639], [-3.832, -6.323, 1.916], [-6.387, -6.323, 1.916], [-1.278, -2.71, 1.916], [-3.832, -2.71, 1.916], [-2.555, -3.613, 1.916], [-5.11, -3.613, 1.916], [0.0, 0.0, 1.916], [-2.555, 0.0, 1.916], [-2.555, -4.517, 3.194], [-5.11, -4.517, 3.194], [-5.11, -0.903, 3.194], [-2.555, -0.903, 3.194], [-1.278, -1.807, 3.194], [-3.832, -1.807, 3.194], [-6.387, -5.42, 3.194], [-3.832, -5.42, 3.194], [-5.113, -3.619, 4.457], [-6.391, -6.33, 4.474], [-2.553, -7.236, 4.458], [-3.841, -2.714, 4.474], [-1.279, -2.719, 4.47], [-5.106, -7.227, 4.461], [-2.56, -3.613, 4.458], [-3.825, -6.332, 4.468], [-6.385, -5.423, 5.731], [-1.281, -1.815, 5.73], [-5.12, -0.916, 5.742], [-2.553, -4.526, 5.741], [-5.106, -4.529, 5.741], [-2.555, -0.918, 5.745], [-3.837, -1.804, 5.733], [-3.827, -5.432, 5.734], [-5.108, -3.609, 6.973], [-5.111, -7.227, 6.986], [-2.552, -3.625, 6.997], [-6.392, -6.336, 7.008], [-2.555, -7.244, 7.004], [-1.279, -2.722, 7.019], [-3.828, -2.72, 7.019], [-3.83, -6.342, 7.024], [-6.399, -5.443, 8.276], [-2.56, -4.561, 8.304], [-3.834, -1.809, 8.293], [-1.274, -1.805, 8.291], [-3.83, -5.44, 8.305], [-5.11, -4.556, 8.302], [-5.11, -0.934, 8.316], [-2.558, -0.944, 8.328], [-5.101, -3.495, 9.313], [-5.109, -7.104, 9.405], [-2.538, -3.576, 9.456], [-6.391, -6.37, 9.514], [-3.855, -6.367, 9.552], [-2.584, -7.186, 9.548], [-1.253, -2.776, 9.561], [-3.837, -2.79, 9.575], [-5.088, -1.666, 11.224], [-6.453, -5.448, 11.284], [-2.474, -2.892, 11.729], [-3.759, -6.605, 11.854], [-4.932, -3.904, 12.613], [-3.607, -0.292, 12.747], [-2.568, -4.934, 13.608], [-1.178, -1.398, 13.615], [-3.658, -2.403, 14.438], [-4.946, -5.998, 14.435], [-6.146, -3.48, 15.253], [-7.411, -7.082, 15.297], [-2.278, -0.865, 16.159], [-3.554, -4.482, 16.161], [-4.853, -1.932, 17.048], [-6.082, -5.539, 17.033], [-2.225, -2.971, 17.859], [-3.509, -6.578, 17.878], [-4.688, -4.031, 18.72], [-3.441, -0.415, 18.747], [-0.833, -1.417, 19.583], [-2.178, -5.029, 19.543]]}, "structure_relaxed_in_r2scan": {"lattice_angstrom": [[-5.11, 0.0, 0.0], [-2.555, -7.227, 0.0], [1.676, 1.265, 31.421]], "species": ["Ga", "Ga", "Ga", "Ga", "Nb", "Ga", "Ga", "N", "B", "N", "N", "N", "B", "B", "B", "B", "N", "B", "B", "N", "N", "B", "N", "N", "B", "N", "N", "N", "B", "B", "B", "N", "N", "N", "N", "B", "B", "B", "B", "N", "N", "N", "N", "B", "B", "B", "B", "N", "N", "N", "N", "B", "B", "B", "B", "N", "N", "N", "N", "B", "B", "B", "B", "N", "N", "N", "N", "B", "B", "B", "B", "N", "N", "N", "N", "B", "B", "B", "B", "B", "N", "B", "N", "N", "B", "B", "N", "B", "B", "N", "N", "N", "N", "B", "B", "B", "B", "B", "N", "B", "N", "N", "N", "B", "N", "B", "B", "B", "N", "N", "N", "B", "B", "B", "N", "N", "B", "N", "N", "Ga", "Ga", "Nb", "Nb", "Ga", "Ga", "Ga", "Ga", "Ga", "Ga", "Nb", "Nb", "Ga", "Ga", "Ga", "Ga", "Ga", "Ga", "Nb", "Nb", "Ga", "Ga"], "cartesian_positions_angstrom": [[-5.079, -3.595, -10.813], [-3.936, -0.24, -10.747], [-2.593, -4.741, -10.25], [-1.398, -0.979, -10.145], [-5.139, -5.718, -9.206], [-2.58, -6.765, -8.478], [-1.51, -3.318, -8.475], [-5.127, -4.593, -7.093], [-3.797, -5.329, -7.04], [-2.573, -0.931, -6.984], [-5.114, -0.934, -7.001], [-2.531, -4.479, -6.976], [-1.311, -1.758, -6.993], [-6.413, -5.394, -6.973], [-3.822, -1.595, -6.774], [-5.122, -3.611, -5.791], [-3.846, -2.719, -5.775], [-5.108, -7.21, -5.78], [-2.546, -3.6, -5.748], [-3.827, -6.32, -5.776], [-1.273, -2.717, -5.736], [-2.564, -7.213, -5.736], [-6.395, -6.331, -5.741], [-5.106, -4.522, -4.489], [-3.829, -5.418, -4.483], [-2.55, -0.9, -4.458], [-5.113, -0.901, -4.457], [-2.559, -4.51, -4.46], [-6.391, -5.414, -4.471], [-1.276, -1.808, -4.467], [-3.832, -1.792, -4.448], [-6.387, -6.323, -3.194], [-3.832, -6.323, -3.194], [-3.832, -2.71, -3.194], [-1.278, -2.71, -3.194], [-5.11, -3.613, -3.194], [-2.555, -3.613, -3.194], [-2.555, 0.0, -3.194], [0.0, 0.0, -3.194], [-5.11, -4.517, -1.916], [-2.555, -4.517, -1.916], [-2.555, -0.903, -1.916], [-5.11, -0.903, -1.916], [-3.832, -1.807, -1.916], [-1.278, -1.807, -1.916], [-3.832, -5.42, -1.916], [-6.387, -5.42, -1.916], [-3.832, -2.71, -0.639], [-1.278, -2.71, -0.639], [-3.832, -6.323, -0.639], [-6.387, -6.323, -0.639], [-2.555, 0.0, -0.639], [0.0, 0.0, -0.639], [-2.555, -3.613, -0.639], [-5.11, -3.613, -0.639], [-2.555, -0.903, 0.639], [-5.11, -0.903, 0.639], [-2.555, -4.517, 0.639], [-5.11, -4.517, 0.639], [-3.832, -5.42, 0.639], [-6.387, -5.42, 0.639], [-1.278, -1.807, 0.639], [-3.832, -1.807, 0.639], [-3.832, -6.323, 1.916], [-6.387, -6.323, 1.916], [-1.278, -2.71, 1.916], [-3.832, -2.71, 1.916], [-2.555, -3.613, 1.916], [-5.11, -3.613, 1.916], [0.0, 0.0, 1.916], [-2.555, 0.0, 1.916], [-2.555, -4.517, 3.194], [-5.11, -4.517, 3.194], [-5.11, -0.903, 3.194], [-2.555, -0.903, 3.194], [-1.278, -1.807, 3.194], [-3.832, -1.807, 3.194], [-6.387, -5.42, 3.194], [-3.832, -5.42, 3.194], [-5.109, -3.611, 4.462], [-6.386, -6.326, 4.467], [-2.553, -7.228, 4.466], [-3.833, -2.708, 4.472], [-1.278, -2.71, 4.471], [-5.111, -7.229, 4.469], [-2.556, -3.613, 4.467], [-3.833, -6.329, 4.469], [-6.389, -5.426, 5.739], [-1.278, -1.809, 5.745], [-5.11, -0.908, 5.745], [-2.556, -4.52, 5.747], [-5.11, -4.519, 5.742], [-2.553, -0.909, 5.752], [-3.832, -1.806, 5.748], [-3.832, -5.427, 5.745], [-5.113, -3.601, 6.99], [-5.108, -7.229, 7.023], [-2.556, -3.613, 7.016], [-6.387, -6.334, 7.007], [-2.556, -7.234, 7.021], [-1.281, -2.71, 7.02], [-3.832, -2.711, 7.026], [-3.831, -6.332, 7.023], [-6.399, -5.438, 8.282], [-2.553, -4.54, 8.296], [-3.828, -1.797, 8.327], [-1.283, -1.792, 8.317], [-3.824, -5.419, 8.32], [-5.11, -4.538, 8.291], [-5.112, -0.921, 8.311], [-2.558, -0.924, 8.342], [-5.11, -3.487, 9.329], [-5.096, -7.112, 9.506], [-2.536, -3.605, 9.504], [-6.392, -6.344, 9.506], [-3.843, -6.34, 9.526], [-2.581, -7.158, 9.547], [-1.265, -2.769, 9.535], [-3.835, -2.782, 9.577], [-5.098, -1.597, 11.194], [-6.477, -5.363, 11.228], [-2.502, -2.84, 11.689], [-3.812, -6.558, 11.759], [-5.005, -3.819, 12.609], [-3.673, -0.195, 12.759], [-2.622, -4.889, 13.539], [-1.251, -1.299, 13.573], [-3.73, -2.329, 14.475], [-4.99, -5.936, 14.476], [-6.234, -3.409, 15.207], [-7.479, -7.014, 15.275], [-2.372, -0.775, 16.17], [-3.649, -4.402, 16.164], [-4.987, -1.838, 17.046], [-6.222, -5.438, 17.048], [-2.333, -2.88, 17.871], [-3.611, -6.513, 17.909], [-4.806, -3.929, 18.718], [-3.553, -0.335, 18.75], [-0.953, -1.336, 19.638], [-2.265, -4.947, 19.544]]}}, {"contact_face": "(001)", "contact_strains_percent": [1.1, -4.7], "area_angstrom2": 55.4, "formula": "B96Ga40N96Nb16", "electron_barrier_eV": 2.72, "hole_barrier_eV": 3.06, "interface_energy_J_per_m2": 3.53, "k_mesh": [6, 4, 1], "largest_force_eV_per_angstrom": 0.384, "relaxation_settled": false, "thickest_mixed_layer_angstrom": 0.0, "contact_atoms": 56, "contact_atoms_over_3.6_angstrom_from_the_semiconductors": 40, "structure_from_the_learned_potential": {"lattice_angstrom": [[5.11, 0.0, 0.0], [0.0, 10.84, 0.0], [1.271, 0.888, 36.459]], "species": ["Ga", "Ga", "Ga", "Ga", "Ga", "Ga", "Ga", "Ga", "Nb", "Nb", "Nb", "Ga", "Ga", "Ga", "Nb", "Ga", "N", "N", "B", "N", "B", "N", "B", "N", "B", "N", "B", "B", "N", "N", "B", "B", "N", "N", "B", "B", "N", "B", "N", "B", "N", "B", "N", "B", "N", "N", "B", "N", "B", "N", "B", "B", "B", "B", "B", "N", "B", "N", "N", "N", "B", "N", "B", "N", "N", "B", "B", "B", "B", "N", "N", "N", "B", "B", "N", "N", "N", "N", "N", "N", "N", "N", "B", "B", "B", "B", "B", "B", "N", "N", "N", "N", "N", "N", "B", "B", "B", "B", "B", "B", "N", "N", "N", "N", "N", "N", "B", "B", "B", "B", "B", "B", "N", "N", "N", "N", "N", "N", "B", "B", "B", "B", "B", "B", "N", "N", "N", "N", "N", "N", "B", "B", "B", "B", "B", "B", "N", "N", "N", "N", "N", "N", "B", "B", "B", "B", "B", "B", "N", "N", "B", "B", "N", "N", "B", "N", "N", "B", "B", "B", "N", "N", "B", "B", "N", "N", "N", "N", "B", "B", "B", "B", "B", "N", "B", "B", "N", "B", "N", "N", "B", "B", "N", "N", "B", "N", "N", "B", "B", "B", "N", "B", "N", "B", "N", "N", "N", "B", "B", "B", "B", "N", "N", "B", "B", "N", "N", "N", "Ga", "Nb", "Ga", "Ga", "Ga", "Nb", "Nb", "Nb", "Ga", "Ga", "Ga", "Ga", "Ga", "Ga", "Ga", "Ga", "Nb", "Ga", "Nb", "Ga", "Nb", "Ga", "Nb", "Ga", "Ga", "Ga", "Ga", "Ga", "Ga", "Ga", "Ga", "Ga", "Nb", "Ga", "Nb", "Ga", "Nb", "Ga", "Nb", "Ga"], "cartesian_positions_angstrom": [[3.848, 8.749, -13.94], [1.269, 8.749, -13.941], [3.828, 3.348, -13.832], [1.291, 3.348, -13.831], [1.278, 0.618, -13.78], [3.836, 0.618, -13.779], [1.271, 6.051, -13.759], [3.846, 6.05, -13.756], [0.005, 2.28, -11.679], [2.555, 9.555, -11.658], [5.112, 7.877, -11.6], [2.56, 1.564, -11.486], [2.56, 7.017, -11.449], [0.004, 4.995, -11.422], [2.559, 4.331, -11.408], [-0.0, 10.547, -11.37], [2.559, 6.176, -9.613], [5.114, 6.294, -9.597], [1.267, 9.088, -9.525], [2.552, 9.895, -9.529], [3.838, 9.089, -9.522], [2.561, 2.775, -9.514], [1.272, 5.424, -9.491], [0.002, 2.688, -9.507], [3.848, 5.425, -9.496], [5.107, 9.901, -9.458], [1.278, 1.938, -9.464], [3.84, 1.934, -9.47], [1.284, 8.088, -8.333], [3.824, 8.084, -8.338], [2.553, 7.214, -8.308], [5.112, 7.214, -8.312], [3.823, 0.899, -8.324], [1.282, 0.898, -8.323], [2.553, 0.008, -8.314], [5.109, 0.014, -8.285], [3.848, 4.506, -8.268], [5.117, 3.622, -8.267], [1.271, 4.504, -8.267], [2.559, 3.639, -8.249], [2.556, 6.322, -7.026], [3.828, 9.026, -7.021], [2.55, 9.926, -7.029], [1.279, 9.024, -7.014], [5.111, 6.319, -7.018], [5.108, 9.926, -7.018], [3.826, 1.811, -7.008], [2.551, 2.714, -7.006], [3.835, 5.424, -6.988], [-0.0, 2.698, -7.007], [1.282, 1.805, -7.005], [1.279, 5.422, -6.992], [2.553, -0.005, -5.745], [0.0, 7.228, -5.738], [2.55, 7.229, -5.738], [3.828, 8.128, -5.75], [5.113, -0.009, -5.739], [3.834, 0.9, -5.751], [1.275, 8.13, -5.745], [1.275, 0.898, -5.749], [2.555, 3.61, -5.726], [1.278, 4.513, -5.734], [0.006, 3.605, -5.729], [3.836, 4.51, -5.73], [2.552, 9.934, -4.473], [3.83, 9.033, -4.463], [1.277, 9.035, -4.461], [3.834, 5.421, -4.457], [3.831, 1.801, -4.46], [0.004, 6.316, -4.468], [2.555, 6.32, -4.47], [5.108, 9.931, -4.47], [1.282, 5.417, -4.462], [1.278, 1.799, -4.464], [-0.0, 2.7, -4.465], [2.552, 2.704, -4.464], [3.832, 4.517, -3.194], [3.832, 8.13, -3.194], [3.832, 0.903, -3.194], [1.278, 4.517, -3.194], [1.278, 8.13, -3.194], [1.278, 0.903, -3.194], [0.0, 7.227, -3.194], [0.0, 0.0, -3.194], [0.0, 3.613, -3.194], [2.555, 7.227, -3.194], [2.555, 0.0, -3.194], [2.555, 3.613, -3.194], [0.0, 6.323, -1.916], [0.0, 9.936, -1.916], [0.0, 2.71, -1.916], [2.555, 6.323, -1.916], [2.555, 9.936, -1.916], [2.555, 2.71, -1.916], [1.278, 9.033, -1.916], [1.278, 1.807, -1.916], [1.278, 5.42, -1.916], [3.832, 9.033, -1.916], [3.832, 1.807, -1.916], [3.832, 5.42, -1.916], [1.278, 8.13, -0.639], [1.278, 0.903, -0.639], [1.278, 4.517, -0.639], [3.832, 8.13, -0.639], [3.832, 0.903, -0.639], [3.832, 4.517, -0.639], [2.555, 0.0, -0.639], [2.555, 3.613, -0.639], [2.555, 7.227, -0.639], [5.11, 0.0, -0.639], [5.11, 3.613, -0.639], [5.11, 7.227, -0.639], [2.555, 9.936, 0.639], [2.555, 2.71, 0.639], [2.555, 6.323, 0.639], [0.0, 9.936, 0.639], [0.0, 2.71, 0.639], [0.0, 6.323, 0.639], [3.832, 1.807, 0.639], [3.832, 5.42, 0.639], [3.832, 9.033, 0.639], [1.278, 1.807, 0.639], [1.278, 5.42, 0.639], [1.278, 9.033, 0.639], [3.832, 0.903, 1.916], [3.832, 4.517, 1.916], [3.832, 8.13, 1.916], [1.278, 0.903, 1.916], [1.278, 4.517, 1.916], [1.278, 8.13, 1.916], [0.0, 3.613, 1.916], [0.0, 7.227, 1.916], [0.0, 0.0, 1.916], [2.555, 3.613, 1.916], [2.555, 7.227, 1.916], [2.555, 0.0, 1.916], [0.0, 2.71, 3.194], [0.0, 6.323, 3.194], [0.0, 9.936, 3.194], [2.555, 2.71, 3.194], [2.555, 6.323, 3.194], [2.555, 9.936, 3.194], [1.278, 5.42, 3.194], [1.278, 9.033, 3.194], [1.278, 1.807, 3.194], [3.832, 5.42, 3.194], [3.832, 9.033, 3.194], [3.832, 1.807, 3.194], [1.278, 0.892, 4.461], [3.832, 0.895, 4.462], [2.559, 3.611, 4.462], [5.114, 3.615, 4.46], [1.283, 8.124, 4.467], [1.282, 4.513, 4.467], [5.11, -0.006, 4.462], [3.833, 4.514, 4.47], [3.837, 8.123, 4.469], [5.116, 7.225, 4.466], [2.56, 7.224, 4.464], [2.557, -0.007, 4.463], [5.111, 2.705, 5.73], [2.555, 2.705, 5.733], [3.832, 1.803, 5.725], [1.28, 1.799, 5.726], [5.108, 9.924, 5.743], [2.557, 9.925, 5.744], [2.561, 6.32, 5.747], [5.112, 6.32, 5.751], [1.279, 9.022, 5.737], [1.282, 5.418, 5.742], [3.833, 9.02, 5.743], [3.837, 5.416, 5.744], [2.546, 3.615, 6.993], [3.822, 0.9, 6.998], [0.001, 3.614, 6.993], [5.101, -0.001, 6.999], [1.274, 0.89, 7.004], [2.552, -0.006, 7.002], [1.272, 4.512, 7.019], [1.278, 8.117, 7.014], [5.109, 7.216, 7.023], [2.558, 7.215, 7.02], [3.828, 4.504, 7.026], [3.832, 8.115, 7.027], [3.83, 1.821, 8.247], [2.545, 2.691, 8.264], [0.005, 2.689, 8.263], [1.277, 1.814, 8.263], [1.277, 9.047, 8.282], [3.829, 5.395, 8.308], [5.096, 9.923, 8.312], [1.282, 5.399, 8.318], [2.56, 9.93, 8.32], [3.826, 9.034, 8.314], [5.1, 6.262, 8.33], [2.565, 6.273, 8.334], [1.277, 8.098, 9.455], [2.55, 0.134, 9.457], [0.008, 0.128, 9.453], [0.01, 3.614, 9.486], [2.547, 3.617, 9.487], [1.278, 0.883, 9.501], [3.835, 0.963, 9.516], [2.544, 7.28, 9.52], [0.014, 7.271, 9.517], [3.836, 8.077, 9.525], [1.277, 4.483, 9.603], [3.834, 4.368, 9.618], [1.289, 8.727, 11.376], [3.837, 2.532, 11.406], [1.282, 3.178, 11.425], [3.833, 5.206, 11.458], [3.832, 10.602, 11.475], [1.276, 6.058, 11.601], [3.845, 7.743, 11.655], [1.276, 0.457, 11.675], [0.009, 4.228, 13.753], [2.545, 4.231, 13.758], [0.001, 9.636, 13.778], [2.555, 9.64, 13.785], [2.563, 1.527, 13.824], [5.101, 1.526, 13.826], [2.548, 6.93, 13.935], [0.016, 6.928, 13.941], [3.832, 5.544, 16.047], [3.83, 2.868, 15.971], [1.276, 2.912, 16.033], [1.274, 0.19, 15.961], [3.83, 0.167, 16.048], [3.831, 8.301, 15.997], [1.276, 8.339, 16.057], [1.276, 5.604, 16.031], [5.108, 4.234, 18.242], [2.553, 4.233, 18.241], [2.552, 1.537, 18.218], [5.109, 1.539, 18.217], [5.107, 9.669, 18.232], [2.553, 9.667, 18.231], [2.556, 6.942, 18.226], [5.107, 6.944, 18.225], [3.829, 8.255, 20.411], [3.829, 5.576, 20.487], [1.274, 5.62, 20.423], [1.273, 2.897, 20.497], [3.829, 2.872, 20.415], [3.828, 0.172, 20.462], [1.273, 0.211, 20.407], [1.274, 8.315, 20.428]]}, "structure_relaxed_in_r2scan": {"lattice_angstrom": [[5.11, 0.0, 0.0], [0.0, 10.84, 0.0], [1.277, 0.922, 36.628]], "species": ["Ga", "Ga", "Ga", "Ga", "Ga", "Ga", "Ga", "Ga", "Nb", "Nb", "Nb", "Ga", "Ga", "Ga", "Nb", "Ga", "N", "N", "B", "N", "B", "N", "B", "N", "B", "N", "B", "B", "N", "N", "B", "B", "N", "N", "B", "B", "N", "B", "N", "B", "N", "B", "N", "B", "N", "N", "B", "N", "B", "N", "B", "B", "B", "B", "B", "N", "B", "N", "N", "N", "B", "N", "B", "N", "N", "B", "B", "B", "B", "N", "N", "N", "B", "B", "N", "N", "N", "N", "N", "N", "N", "N", "B", "B", "B", "B", "B", "B", "N", "N", "N", "N", "N", "N", "B", "B", "B", "B", "B", "B", "N", "N", "N", "N", "N", "N", "B", "B", "B", "B", "B", "B", "N", "N", "N", "N", "N", "N", "B", "B", "B", "B", "B", "B", "N", "N", "N", "N", "N", "N", "B", "B", "B", "B", "B", "B", "N", "N", "N", "N", "N", "N", "B", "B", "B", "B", "B", "B", "N", "N", "B", "B", "N", "N", "B", "N", "N", "B", "B", "B", "N", "N", "B", "B", "N", "N", "N", "N", "B", "B", "B", "B", "B", "N", "B", "B", "N", "B", "N", "N", "B", "B", "N", "N", "B", "N", "N", "B", "B", "B", "N", "B", "N", "B", "N", "N", "N", "B", "B", "B", "B", "N", "N", "B", "B", "N", "N", "N", "Ga", "Nb", "Ga", "Ga", "Ga", "Nb", "Nb", "Nb", "Ga", "Ga", "Ga", "Ga", "Ga", "Ga", "Ga", "Ga", "Nb", "Ga", "Nb", "Ga", "Nb", "Ga", "Nb", "Ga", "Ga", "Ga", "Ga", "Ga", "Ga", "Ga", "Ga", "Ga", "Nb", "Ga", "Nb", "Ga", "Nb", "Ga", "Nb", "Ga"], "cartesian_positions_angstrom": [[3.835, 8.699, -13.873], [1.276, 8.699, -13.873], [3.844, 3.283, -13.894], [1.267, 3.283, -13.893], [1.279, 0.551, -13.898], [3.832, 0.551, -13.898], [1.275, 6.017, -13.849], [3.836, 6.017, -13.85], [0.0, 1.996, -11.774], [2.556, 9.999, -11.809], [5.11, 7.343, -11.78], [2.555, 1.859, -11.595], [2.555, 7.372, -11.342], [0.0, 4.616, -11.465], [2.555, 4.648, -11.438], [0.001, 10.163, -11.434], [2.554, 6.202, -9.604], [5.111, 6.33, -9.567], [1.287, 9.117, -9.464], [2.556, 9.901, -9.545], [3.825, 9.117, -9.464], [2.554, 2.786, -9.538], [1.247, 5.475, -9.499], [0.001, 2.675, -9.554], [3.863, 5.476, -9.499], [5.111, 9.878, -9.451], [1.274, 1.946, -9.496], [3.835, 1.949, -9.495], [1.284, 8.089, -8.321], [3.822, 8.088, -8.322], [2.553, 7.212, -8.306], [5.108, 7.218, -8.315], [3.825, 0.915, -8.337], [1.286, 0.912, -8.338], [2.556, 0.029, -8.344], [5.11, 0.024, -8.315], [3.845, 4.526, -8.282], [5.107, 3.632, -8.318], [1.261, 4.522, -8.284], [2.555, 3.658, -8.29], [2.555, 6.331, -7.018], [3.832, 9.048, -7.028], [2.559, 9.951, -7.028], [1.284, 9.05, -7.028], [5.11, 6.334, -7.003], [5.113, 9.951, -7.01], [3.826, 1.826, -7.032], [2.552, 2.732, -7.013], [3.838, 5.434, -7.009], [-0.003, 2.719, -7.024], [1.278, 1.825, -7.033], [1.272, 5.433, -7.012], [2.55, 0.014, -5.752], [0.004, 7.241, -5.742], [2.558, 7.244, -5.741], [3.836, 8.143, -5.757], [5.105, 0.011, -5.743], [3.827, 0.917, -5.757], [1.28, 8.145, -5.756], [1.273, 0.916, -5.758], [2.554, 3.62, -5.735], [1.28, 4.53, -5.743], [0.0, 3.626, -5.745], [3.829, 4.526, -5.743], [2.557, 9.941, -4.476], [3.832, 9.036, -4.468], [1.28, 9.038, -4.467], [3.834, 5.424, -4.464], [3.834, 1.81, -4.468], [0.0, 6.329, -4.471], [2.556, 6.328, -4.474], [5.11, 9.94, -4.471], [1.277, 5.426, -4.463], [1.276, 1.808, -4.469], [0.0, 2.715, -4.476], [2.555, 2.709, -4.467], [3.832, 4.517, -3.194], [3.832, 8.13, -3.194], [3.832, 0.903, -3.194], [1.278, 4.517, -3.194], [1.278, 8.13, -3.194], [1.278, 0.903, -3.194], [0.0, 7.227, -3.194], [0.0, 0.0, -3.194], [0.0, 3.613, -3.194], [2.555, 7.227, -3.194], [2.555, 0.0, -3.194], [2.555, 3.613, -3.194], [0.0, 6.323, -1.916], [0.0, 9.936, -1.916], [0.0, 2.71, -1.916], [2.555, 6.323, -1.916], [2.555, 9.936, -1.916], [2.555, 2.71, -1.916], [1.278, 9.033, -1.916], [1.278, 1.807, -1.916], [1.278, 5.42, -1.916], [3.832, 9.033, -1.916], [3.832, 1.807, -1.916], [3.832, 5.42, -1.916], [1.278, 8.13, -0.639], [1.278, 0.903, -0.639], [1.278, 4.517, -0.639], [3.832, 8.13, -0.639], [3.832, 0.903, -0.639], [3.832, 4.517, -0.639], [2.555, 0.0, -0.639], [2.555, 3.613, -0.639], [2.555, 7.227, -0.639], [5.11, 0.0, -0.639], [5.11, 3.613, -0.639], [5.11, 7.227, -0.639], [2.555, 9.936, 0.639], [2.555, 2.71, 0.639], [2.555, 6.323, 0.639], [0.0, 9.936, 0.639], [0.0, 2.71, 0.639], [0.0, 6.323, 0.639], [3.832, 1.807, 0.639], [3.832, 5.42, 0.639], [3.832, 9.033, 0.639], [1.278, 1.807, 0.639], [1.278, 5.42, 0.639], [1.278, 9.033, 0.639], [3.832, 0.903, 1.916], [3.832, 4.517, 1.916], [3.832, 8.13, 1.916], [1.278, 0.903, 1.916], [1.278, 4.517, 1.916], [1.278, 8.13, 1.916], [0.0, 3.613, 1.916], [0.0, 7.227, 1.916], [0.0, 0.0, 1.916], [2.555, 3.613, 1.916], [2.555, 7.227, 1.916], [2.555, 0.0, 1.916], [0.0, 2.71, 3.194], [0.0, 6.323, 3.194], [0.0, 9.936, 3.194], [2.555, 2.71, 3.194], [2.555, 6.323, 3.194], [2.555, 9.936, 3.194], [1.278, 5.42, 3.194], [1.278, 9.033, 3.194], [1.278, 1.807, 3.194], [3.832, 5.42, 3.194], [3.832, 9.033, 3.194], [3.832, 1.807, 3.194], [1.277, 0.897, 4.468], [3.834, 0.9, 4.465], [2.556, 3.614, 4.467], [5.111, 3.614, 4.466], [1.28, 8.132, 4.47], [1.278, 4.517, 4.466], [5.109, -0.007, 4.475], [3.834, 4.518, 4.472], [3.837, 8.129, 4.472], [5.113, 7.226, 4.47], [2.558, 7.228, 4.469], [2.556, -0.004, 4.473], [5.107, 2.709, 5.739], [2.552, 2.711, 5.741], [3.829, 1.806, 5.737], [1.275, 1.804, 5.742], [5.111, 9.938, 5.763], [2.559, 9.942, 5.761], [2.56, 6.329, 5.753], [5.115, 6.326, 5.753], [1.281, 9.036, 5.747], [1.284, 5.426, 5.74], [3.834, 9.036, 5.753], [3.836, 5.428, 5.743], [2.54, 3.619, 7.008], [3.829, 0.917, 7.016], [0.005, 3.617, 7.006], [5.106, 0.014, 7.033], [1.277, 0.908, 7.029], [2.556, 0.01, 7.036], [1.272, 4.525, 7.005], [1.277, 8.139, 7.015], [5.108, 7.234, 7.022], [2.556, 7.233, 7.024], [3.828, 4.508, 7.017], [3.831, 8.131, 7.03], [3.83, 1.851, 8.288], [2.537, 2.715, 8.285], [0.01, 2.719, 8.287], [1.273, 1.826, 8.319], [1.278, 9.062, 8.312], [3.829, 5.4, 8.299], [5.101, 9.95, 8.342], [1.274, 5.415, 8.313], [2.568, 9.946, 8.346], [3.836, 9.059, 8.339], [5.094, 6.282, 8.321], [2.564, 6.281, 8.323], [1.279, 8.077, 9.45], [2.551, 0.146, 9.497], [0.002, 0.145, 9.498], [0.031, 3.673, 9.499], [2.523, 3.67, 9.498], [1.276, 0.872, 9.557], [3.832, 0.982, 9.538], [2.562, 7.313, 9.464], [-0.006, 7.312, 9.463], [3.833, 8.095, 9.544], [1.278, 4.527, 9.566], [3.831, 4.397, 9.602], [1.28, 8.362, 11.434], [3.832, 2.852, 11.44], [1.277, 2.821, 11.477], [3.832, 5.574, 11.342], [3.832, 10.903, 11.593], [1.277, 5.538, 11.781], [3.835, 8.207, 11.808], [1.276, 0.197, 11.774], [0.004, 4.223, 13.852], [2.55, 4.223, 13.852], [0.002, 9.592, 13.898], [2.553, 9.593, 13.899], [2.546, 1.486, 13.893], [5.118, 1.487, 13.893], [2.556, 6.902, 13.869], [-0.0, 6.902, 13.87], [3.832, 5.545, 16.133], [3.832, 2.856, 16.051], [1.277, 2.856, 16.094], [1.277, 0.134, 16.077], [3.832, 0.149, 16.115], [3.832, 8.258, 16.04], [1.277, 8.27, 16.154], [1.277, 5.568, 16.049], [5.109, 4.21, 18.311], [2.555, 4.21, 18.311], [2.554, 1.492, 18.31], [5.11, 1.492, 18.309], [5.108, 9.621, 18.316], [2.556, 9.621, 18.316], [2.554, 6.918, 18.319], [5.111, 6.918, 18.318], [3.832, 8.259, 20.502], [3.832, 5.568, 20.576], [1.277, 5.566, 20.536], [1.277, 2.85, 20.545], [3.832, 2.858, 20.507], [3.832, 0.132, 20.585], [1.277, 0.148, 20.473], [1.277, 8.281, 20.582]]}}], "notes_on_the_results": {"notes": ["the relaxation of cell 4 stopped before it had settled, so those values aren't a fully relaxed interface's", "the search could add or remove atoms at the chemical potentials given, as if from a reservoir, and the interface energy includes what that gained; had the two crystals been their only source, with pure elements left over, the same cells would give 3.76 J/m², or less if those elements reacted in turn"]}, "run_times": ["structure search with the learned potential PET-MAD, 4 runs (141 to 248 atoms): 764 to 1,144 s each on 16 vCPUs (Intel Xeon).", "r²SCAN relaxation in our DFT code, 4 runs (141 to 248 atoms): 287 to 1,104 s each on 16 vCPUs (AMD EPYC, Intel Xeon).", "r²SCAN single point in our DFT code (240 atoms): 1,201 s on 16 vCPUs (AMD EPYC).", "r²SCAN single point in our DFT code, 3 runs (141 to 248 atoms): 174 to 535 s each on 16 vCPUs (AMD EPYC, Intel Xeon)."]}